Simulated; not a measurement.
{"formula": "SrBe2N2", "space_group": "I4/mcm", "property": "point defect", "of": {"defect": "O on N's site"}, "method": {"name": "HSE06 supercell at one k-point, with the atoms held where r²SCAN left them after a search in PBEsol, and corrected for its size", "program": "VASP 6.6.1, with our DFT code for the band gap and the permittivities, and pydefect 0.10.1 for the correction"}, "notes": ["Charges from +1 to −1 were calculated, in a supercell of 80 atoms whose images lie 10.9 Å apart. There, at one mean-value k-point, away from Γ, VASP relaxed ten defect structures with PBEsol, and then, with r²SCAN, the best at each charge that the defect held. A relaxation stops, often at its first step in the second functional, once it is predicted to gain under 4 meV more in the first or 8 meV in the second, and that gain is counted. One that runs out of steps may have up to 50 meV left. The size correction (after Kumagai and Oba) uses a static permittivity of 10.3 to 15.2 by axis.", "Only the nearest neighbours are listed, so longer bonds may be left out.", "The remaining notes are on the crystal's structure and ground state.", "The gap in r²SCAN is typically 20 to 30% too narrow, by our tests."], "caution": "Some of these results are doubtful; see the notes after them.", "structure": {"cell": {"a": 5.598, "c": 7.564}, "sites": [["Sr", "4a", 0, 0, 0.25], ["Be", "8h", 0.127, 0.627, 0], ["N", "8h", 0.3321, 0.8321, 0]], "relaxed_in": "r²SCAN", "starting_structure": "a measured one from the Crystallography Open Database"}, "values": {"host_band_gap_eV": 3.06, "stable_charges": [1, 0], "transition_levels": [{"charges": "+1/0", "above_valence_band_eV": 3.02, "below_conduction_band_eV": 0.04, "kind": "shallow donor"}]}, "ground_state": {"method": "r²SCAN", "program": "our DFT code", "energy_above_hull_meV_per_atom": 0, "magnetic_order": "none"}, "notes_on_the_results": {"notes": ["VASP then ran HSE06 on two of the defect's structures and on the perfect cell, with the atoms held. Those are the states that were stable in r²SCAN or might become so, and the hybrid hasn't tested any other charge. The valence-band top is the perfect cell's highest level, moved by r²SCAN's step from its k-point to the true top, and the gap of 3.1 eV is HSE06's by our DFT code.", "As the Fermi level rises through the gap, the defect's charge goes from +1 to 0. (+1/0) is shallow: no deeper state of its electron was found, and a hydrogen-like model with a calculated band mass of 0.42 free-electron masses binds it by roughly 0.041 eV. No negative state was found to be stable in the gap.", "Counting from the valence-band top, the study from r²SCAN's energies, in the same gap, has (+1/0) shallow, about 0.041 eV from the conduction-band bottom by a hydrogen-like model.", "At a charge of +1, it has 3 Be at 1.63 to 1.70 Å, where N had 3 Be at 1.62 to 1.67 Å.", "In HSE06 some of the charge is in a band at a charge of 0, so that state is left out.", "At a charge of −1 the extra electrons spread widely from each of the search's usual starting structures that settled in PBEsol, whose conduction band lies too low. So four distorted starting structures were relaxed again at a k-point where that band lies 0.38 eV higher. None gave a settled structure with those electrons localised in the gap. A DX centre isn't ruled out.", "These further numbers aren't settled. A state at a charge of 0 isn't counted, since some of the charge is in a band. If it is counted, then by HSE06's own states, at +1 and 0, (+1/0) lies 0.06 eV inside the conduction band. The energy of so spread an electron depends on the cell. At its one k-point, the perfect crystal's lowest empty level lies 0.42 eV above the conduction-band bottom, and the electron gains up to 0.14 eV by exchange with itself.", "A shallow level's depth isn't the hybrid's own, since the model takes its mass and permittivity from the study in r²SCAN. HSE06 often makes so wide a gap too narrow, by a few tenths of an eV or, in the widest, by over 2 eV, so levels may lie further from one edge or both than is given, and one just inside the true gap may be missed."], "on_the_method": {"known_error": "Twenty donors' levels were 0.13 eV from measured ones on average, but the eight deeper than 0.1 eV were 0.3 off and the worst 1.2."}}, "run_times": {"this_property": ["Our DFT code, r²SCAN single point (10 atoms, 75 k-points): 5 s on 4 vCPUs (Intel Xeon 6975P-C).", "Our DFT code, HSE06 single point with band energies (10 atoms, 75 k-points, bands at 6 k-points): 44 s on 16 vCPUs (AMD EPYC).", "Our DFT code, r²SCAN single point with band energies (10 atoms, 6×6×6 k-mesh, bands at 4 k-points): 7 s on 4 vCPUs (Intel Xeon 6975P-C).", "Our DFT code, r²SCAN DFPT Γ-point phonons, permittivity and Born charges with their ground state (10 atoms, 5×5×5 k-mesh, further k-points of its own for the field's response): 14 s on 16 vCPUs (AMD EPYC).", "pydefect, finite-size charge corrections, 10 runs: 2 to 3 s each on 4 vCPUs, summing to 24 s.", "Its runs, timed or not, include those on the perfect crystal, and the semilocal search for the defect's structures."]}}